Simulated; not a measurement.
{"formula": "Rb3V2Cl9", "space_group": "P6_3/mmc", "property": "electric field gradients and quadrupole couplings", "method": {"name": "r²SCAN+U+rVV10 (U = 1 eV on V)", "program": "dft", "known_error": "In our tests on 74 crystals, none a known magnet or with a U, 83 quadrupole couplings lay typically 10% from the measured ones, but small ones can be far off, and in four salts with nearly degenerate d orbitals Fe's Mössbauer splittings were mostly 1.6 to 3 times too large."}, "notes": ["The gradients are for atoms at rest. Vzz is the tensor's principal value of largest size. A coupling is the size of eQVzz/h, for the isotope's tabulated quadrupole moment Q (Stone, IAEA, INDC(NDS)-0833, 2021). A site's number counts its element's sites in the structure's order.", "The gradients are those of the magnetic state, whose order, uneven filling of the orbitals or slight distortion can give a site a gradient or an asymmetry that the structure's symmetry forbids. Where it makes a site's atoms differ, the largest is given. An NQR line leaves out the hyperfine field of that order, which would split it.", "The remaining notes are on the crystal's structure and ground state.", "In our tests on five chlorides and bromides, the gap in r²SCAN with a U was up to 1.5 eV too narrow.", "r²SCAN+U+rVV10 can choose the wrong magnetic order, or give one to a crystal that really has none."], "caution": "The crystal's structure or ground state is in some doubt; see the notes after the results.", "structure": {"cell": {"a": 6.968, "c": 17.472}, "sites": [["Rb", "2b", 0, 0, 0.25], ["Rb", "4f", "1/3", "2/3", 0.0755], ["V", "4f", "1/3", "2/3", 0.6564], ["Cl", "6h", 0.51, 0.02, 0.25], ["Cl", "12k", 0.1705, 0.341, 0.5883]], "relaxed_in": "r²SCAN+U+rVV10 (U = 1 eV on V)", "starting_structure": "a guess, made by putting other elements into another crystal's structure, and relaxing or resizing it with learned potentials"}, "values": {"sites": {"Rb1": {"Vzz_1e21_V_per_m2": -0.92, "asymmetry": 0.0, "isotope": "87Rb", "quadrupole_coupling_size_MHz": 2.95, "highest_NQR_line_MHz": 1.48}, "Rb2": {"Vzz_1e21_V_per_m2": 2.12, "asymmetry": 0.0, "isotope": "87Rb", "quadrupole_coupling_size_MHz": 6.83, "highest_NQR_line_MHz": 3.42}, "V": {"Vzz_1e21_V_per_m2": 7.33, "asymmetry": 0.0, "isotope": "51V", "quadrupole_coupling_size_MHz": 9.22, "highest_NQR_line_MHz": 1.98}, "Cl1": {"Vzz_1e21_V_per_m2": -9.01, "asymmetry": 0.3, "Vzz_axis": "at right angles to c", "isotope": "35Cl", "quadrupole_coupling_size_MHz": 17.8, "highest_NQR_line_MHz": 9.03}, "Cl2": {"Vzz_1e21_V_per_m2": 8.31, "asymmetry": 0.36, "Vzz_axis": "towards a neighbouring V", "isotope": "35Cl", "quadrupole_coupling_size_MHz": 16.4, "highest_NQR_line_MHz": 8.38}}}, "ground_state": {"method": "r²SCAN+U+rVV10", "program": "dft", "energy_above_hull_meV_per_atom": 0, "magnetic_order": "ferromagnetic", "kind_of_order_is_decided_in_this_method": false}, "notes_on_the_results": {"notes": ["By Löwdin's projections, Cl1's p orbital along the axis of Vzz holds 1.95 electrons, and the two across it 1.80 each on average; Cl2's p orbital along the axis of Vzz holds 1.73 electrons, and the two across it 1.91 each on average. These counts move charge from anions to cations, so they compare only between sites with like neighbours, and to about 0.03 electron. In our tests an imbalance of under 0.2 electron followed the gradient poorly.", "The remaining notes are on the crystal's structure and ground state.", "The magnetic order is undecided, since the lowest states are too close to rank with confidence.", "The gap depends on the order: in r²SCAN+U+rVV10 and on the same k-points, another state, with opposed spins and no net moment, has a gap that is 0.20 eV wider.", "The electrons with a U may settle in several states, and this is the lowest that a search found in this cell."]}, "run_times": {"this_property": ["r²SCAN+U+rVV10 single point with electric field gradients (28 atoms, 108 k-points, spin-polarised): 55 s on 16 vCPUs (Intel Xeon).", "r²SCAN+U+rVV10 single point (28 atoms, 108 k-points, spin-polarised): 65 s on 16 vCPUs (Intel Xeon).", "Together these used 32 vCPU-minutes."]}}